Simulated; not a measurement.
{"formula": "SrAgGaF6", "space_group": "P-31c", "property": "effective masses", "method": {"name": "r²SCAN without spin–orbit coupling or phonons, as the bare bands' conductivity masses, averaged over each edge's carriers at 300 K", "program": "The DFT code and BoltzTraP2 26.3.1", "known_error": "We have no test on bands as narrow as its holes', whose masses depend strongly on the functional, and whose real carriers often hop as small polarons, while in our tests the electrons' masses of 12 semiconductors were 8% off HSE06's."}, "notes": ["A carrier's mass is the harmonic mean over directions.", "The distance to the next band is the least at one k-point, among the states within 0.1 eV of the edge.", "Spin–orbit coupling splits a degenerate valence top, and can make the holes' density-of-states mass lighter.", "The remaining notes are on the crystal's structure and ground state.", "r²SCAN puts Cu's and Ag's filled d levels too high, so such a compound's gap is typically 1 to 2 eV too narrow, and can close."], "structure": {"cell": {"a": 5.975, "c": 8.471}, "sites": [["Ag", "2b", 0, 0, 0], ["Sr", "2c", "1/3", "2/3", 0.25], ["Ga", "2d", "2/3", "1/3", 0.25], ["F", "12i", 0.0683, 0.4009, 0.6272]], "relaxed_in": "r²SCAN", "starting_structure": "a calculated one from the Alexandria database"}, "values": {"electron_mass_mₑ": 0.55, "electron_masses_by_direction_mₑ": {"in the ab plane": 0.53, "along c": 0.57}, "electron_density_of_states_mass_mₑ": 0.54, "effective_density_of_conduction_states_at_300_K_per_cm3": 9.9e+18, "conduction_bottom_at": "Γ", "distance_to_the_next_conduction_band_eV": 1.93, "hole_mass_mₑ": 8.7, "hole_masses_by_direction_mₑ": {"in the ab plane": 8.5, "along c": 9.1}, "hole_density_of_states_mass_mₑ": 21, "effective_density_of_valence_states_at_300_K_per_cm3": 2.3e+21, "valence_top_at": "Γ", "distance_to_the_next_valence_band_eV": 0.0}, "ground_state": {"method": "r²SCAN", "program": "dft", "energy_above_hull_meV_per_atom": 68, "magnetic_order": "none"}, "notes_on_the_results": {"notes": ["Two bands meet at the valence top."]}, "run_times": {"this_property": ["r²SCAN single point with band energies (18 atoms, 48 k-points, bands at 32 k-points): 15 s on 4 vCPUs (AMD EPYC).", "r²SCAN single point with band energies, 4 runs (18 atoms, 48 k-points): from 10 s (bands at 179 k-points) to 31 s (bands at 320 k-points) on 16 vCPUs (AMD EPYC), summing to 71 s.", "BoltzTraP2, band interpolation and Boltzmann transport (18 atoms, 5 bands, 258 irreducible k-points): 4 s on 4 vCPUs (Intel Xeon).", "Together these used 20 vCPU-minutes."]}}